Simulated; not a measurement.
{"formula": "GaAlAs2", "space_group": "I-42d", "property": "Bader charges", "method": {"name": "r²SCAN, with Bader's analysis of the density", "program": "our DFT code", "known_error": "In our tests on over 100 crystals, our DFT code's and VASP's mean charges of an element differed by 0.01 e in the median, and by about 0.3 e at most, in perchlorates, where our DFT code's match a calculation with all the electrons."}, "notes": ["A Bader charge is not an oxidation state: in a salt it's usually smaller, and in an alloy it also counts how the atoms share the space.", "Our own script averages the atoms' charges, and gives any maximum of the density on a bond between two like atoms of a non-metal or metalloid to those atoms.", "The remaining notes are on the crystal's structure and ground state.", "The gap in r²SCAN is typically 20 to 30% too narrow, by our tests."], "values": {"mean_charges_e": {"Ga": 0.78, "Al": 2.08, "As": -1.43}, "mean_basin_volumes_Å3": {"Ga": 16.5, "Al": 7.4, "As": 33.7}}, "structure": {"cell": {"a": 5.672, "c": 11.349}, "sites": [["Ga", "4a", 0, 0, 0], ["Al", "4b", 0, 0, 0.5], ["As", "8d", 0.2501, 0.25, 0.125]], "relaxed_in": "r²SCAN", "starting_structure": "a calculated one from the Alexandria database"}, "ground_state": {"method": "r²SCAN", "program": "our DFT code", "energy_above_hull_meV_per_atom": 4, "magnetic_order": "none"}, "run_times": {"this_property": ["Our DFT code, r²SCAN single point with Bader charges (8 atoms, 200 k-points): 17 s on 4 vCPUs (AMD EPYC)."]}}